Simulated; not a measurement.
{"formula": "Li2Sc2NpS6", "space_group": "C2/m", "property": "Mössbauer parameters", "of": {"nucleus": "237Np"}, "method": {"name": "r²SCAN", "program": "dft", "known_error": "In our tests its isomer shifts missed 6 measured ones by 6 mm/s on average, of a range of 92."}, "notes": ["The parameters are for atoms at rest. They are calculated with harder PAW data than usual. Velocities are for the γ ray of 59.54 keV. The coupling is eQVzz, for the ground level's tabulated quadrupole moment Q of +3886 mb (Stone, IAEA, INDC(NDS)-0833, 2021).", "The isomer shift is against NpAl₂, from the density at the nucleus by a straight line that is fitted to the measured shifts of 6 sites. So few sites, of which only one is in a metal, make the known error itself unsure. The one of Np(VI) was missed by 16 mm/s when it was left out of the fit. We haven't compared this nucleus's calculated couplings with measured ones.", "Spin–orbit coupling is left out, which can move the gradients at and beside Np. In our tests it moved some heavy elements' by next to nothing, and Bi's in Bi₂Se₃ by over half.", "The gradients are those of the magnetic state, whose order, uneven filling of the orbitals or slight distortion can give a site a gradient or an asymmetry that the structure's symmetry forbids.", "The remaining notes are on the crystal's structure and ground state.", "A partly filled 5f shell has several states in r²SCAN, and a calculation can end in one that is up to 0.1 eV per atom above the lowest, with another gap and another ranking of the magnetic orders.", "The ground state's moments on neptunium are the spins alone, without the orbital moments that spin–orbit coupling brings. The real moments on neptunium, and their order, may be quite different, or they may vanish.", "r²SCAN puts the filled 5f levels of neptunium too high and the empty ones too low, so the real gap may be much wider than r²SCAN's.", "With spin–orbit coupling a gap in r²SCAN is usually too narrow, so it needn't be nearer the real one than the gap without.", "r²SCAN can choose the wrong magnetic order, or give one to a crystal that really has none."], "structure": {"cell": {"a": 6.55, "b": 11.402, "c": 6.499, "beta": 109.77}, "sites": [["Li", "4g", 0, 0.1714, 0], ["Sc", "4h", 0, 0.3342, 0.5], ["Np", "2c", 0, 0, 0.5], ["S", "4i", 0.2598, 0, 0.262], ["S", "8j", 0.2468, 0.1741, 0.7369]], "relaxed_in": "r²SCAN", "starting_structure": "a calculated one from the Alexandria database"}, "values": {"sites": {"Np": {"isomer_shift_mm_per_s": -5, "quadrupole_coupling_mm_per_s": null}}}, "ground_state": {"method": "r²SCAN", "program": "dft", "energy_above_hull_meV_per_atom": 36, "magnetic_order": "antiferromagnetic"}, "notes_on_the_results": {"notes": ["At Np the calculation gives a quadrupole coupling eQVzz of +30.23 mm/s, from Vzz = +15.5 at 72° to its shortest bond (to S) and η = 0.37, with Vzz in 10²¹ V/m².", "No quadrupole coupling is given as a value, since the f shell may be partly filled, and this calculation can't be relied on for which of its orbitals are filled.", "No hyperfine field is given, since at Np it usually comes mostly from the 5f electrons' orbital moment, which needs spin–orbit coupling."]}, "run_times": {"this_property": ["r²SCAN single point with electric field gradients (22 atoms, 96 k-points, spin-polarised, 800 eV cutoff): 2.4 min on 16 vCPUs (Intel Xeon)."]}}